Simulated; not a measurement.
{"formula": "CsAuSe4", "space_group": "Cmcm", "property": "orbital make-up of the electronic states", "method": {"name": "r²SCAN+rVV10, with Löwdin's projections of the states", "program": "our DFT code", "known_error": "In our tests on 61 crystals, our DFT code and VASP agreed within 0.05 eV on a centre and 1 point on a share nine times in ten, but another choice of orbitals often changes a share by 10 to 60% of itself, and typically moves a centre by 0.1 eV, or by 0.3 for an early metal's d and 0.7 for a metal's p."}, "notes": ["Our DFT code projects the states on free atoms' orbitals, made orthogonal by Löwdin's method, and our own script averages over energy, so counts and shares are approximate.", "A shell's centre is the mean energy of the middle 80% of its filled states, over all its element's atoms, and its marks are the means around their 10% and 90% points. Its count includes its share of the bonds, so a formally empty shell has one too.", "Energies are from the valence-band top, and states are counted down to −12 eV, or −17 for Cs 5p and Se 4p. A shell may have gaps between its marks, so its centre is a mean and needn't be a level. Weight in a distant band can pull a mark far out, and the centre too.", "The shares of the highest filled and the lowest empty state are means over any states that are degenerate with them. Those within 0.3 eV can differ, since a flatter band nearby can outweigh that state.", "The rest of the states lies in shells that aren't named, such as most elements' outer s, or in no orbital, as between the atoms. Most metals' empty p shells aren't projected on, so their neighbours' counts and shares take in part of that weight.", "The empty d shell of Cs isn't projected on, so the other atoms' shares take in part of that weight.", "These states are calculated without spin–orbit coupling, which would split Au 5d, Cs 5p and Se 4p."], "caution": "The crystal's structure or ground state is in some doubt; see the notes after the results.", "structure": {"cell": {"a": 9.804, "b": 10.604, "c": 7.918}, "sites": [["Cs", "4c", 0, 0.1593, 0.25], ["Au", "4c", 0, 0.6182, 0.25], ["Se", "16h", 0.1792, 0.3917, 0.5202]], "relaxed_in": "r²SCAN+rVV10", "starting_structure": "a calculated one from the Alexandria database"}, "values": {"filled_shells": {"Cs 5p": {"electrons_per_atom": 6.0, "centre_eV": -8.52, "lower_mark_eV": -8.6, "upper_mark_eV": -8.3}, "Au 5d": {"electrons_per_atom": 9.4, "centre_eV": -4.64, "lower_mark_eV": -5.9, "upper_mark_eV": -3.0}, "Se 4p": {"electrons_per_atom": 4.4, "centre_eV": -3.03, "lower_mark_eV": -6.4, "upper_mark_eV": -0.6}}, "shares_within_0.3_eV_of_the_valence_band_top_percent": {"Se 4p": 96, "Au 5d": 1, "the rest": 3}, "shares_within_0.3_eV_of_the_conduction_band_bottom_percent": {"Se 4p": 73, "Au 5d": 15, "the rest": 12}, "shares_of_the_highest_filled_state_percent": {"Se 4p": 97, "the rest": 3}, "shares_of_the_lowest_empty_state_percent": {"Se 4p": 59, "Au 5d": 2, "the rest": 39}}, "ground_state": {"method": "r²SCAN+rVV10", "program": "our DFT code", "energy_above_hull_meV_per_atom": 64, "magnetic_order": "none"}, "notes_on_the_results": {"notes": ["The highest energy at which Cs 5p holds most of the states is −8.31 eV, and the next band begins 2.00 eV above that.", "The remaining notes are on the crystal's structure and ground state.", "Another structure of this formula, one built by analogy with a form of CsAgSe₄, in space group P2_12_12_1, lies 33 meV per atom below the crystal.", "At its size, the gap in r²SCAN+rVV10 is typically 20 to 40% too narrow, by our tests, and can be under half the real one."]}, "run_times": {"this_property": ["Our DFT code, r²SCAN+rVV10 single point with density of states (12 atoms, 4×4×4 k-mesh, 448-point k-mesh for the density of states): 51 s on 16 vCPUs (Intel Xeon)."]}}